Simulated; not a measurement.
{"formula": "BaP2", "space_group": "P2_1/c", "property": "surface energy and band edges", "of": {"face": "(0 0 1)", "termination": "P, with Ba at 0.18 Å and P at 0.26 Å beneath it as cut"}, "method": {"name": "r²SCAN+rVV10 on a slab, with HSE06 for the band edges that are marked so", "program": "dft", "known_error": "In our tests on ten faces, ionisation energies were on average 0.4 eV off in HSE06 and 0.8 in r²SCAN, and up to 1.1 and 1.7 too low (MgO), and seven faces' affinities 0.3 and 0.4 eV off on average, and up to 0.9 and 1.2; the surface energy is untested."}, "notes": ["The band edges given are the crystal's own.", "Broken P–P bonds may be left dangling, and a face that rebonds can have a far lower energy and other band edges.", "The surface stress is rough: in our test on one face of a metal, it went from 0.8 to 1.9 N/m with the mesh and the thickness.", "The cut breaks 15.5 Ba–P (3.26 to 3.55 Å) and 2.6 P–P (2.25 Å) bonds per nm², besides 2.6 Ba–P (3.78 Å) contacts, for the two new faces together.", "The slab is bare and stoichiometric. A learned potential (PET-OMat) chose its cut and starting positions, from which r²SCAN+rVV10 relaxed it, with its middle held. A reconstruction may have been missed."], "caution": "Some of these results are doubtful; see the notes after them.", "values": {"surface_energy_J_per_m2": 0.78, "ionisation_energy_eV": 3.73, "electron_affinity_eV": 3.01, "ionisation_energy_hse06_eV": 3.89, "electron_affinity_hse06_eV": 2.77, "work_function_eV": 3.53, "gap_at_face_eV": 0.0, "tensile_surface_stress_averaged_over_directions_N_per_m": 0.8, "outer_atoms_move_out_from_slab_middle_A": {"P": 0.02}}, "structure": {"cell": {"a": 6.372, "b": 12.17, "c": 7.711, "beta": 126.73}, "sites": [["Ba", "2a", 0, 0, 0], ["Ba", "4e", 0.2731, 0.1611, 0.6666], ["P", "4e", 0.1764, 0.7054, 0.3473], ["P", "4e", 0.32, 0.6263, 0.9686], ["P", "4e", 0.4319, 0.6075, 0.3045]], "relaxed_in": "r²SCAN+rVV10", "starting_structure": "a calculated one from the Materials Project", "slab": {"atoms": 54, "thickness_A": 18.5, "surface_cell": {"a": 6.37, "b": 12.17, "gamma": 90.0}}}, "ground_state": {"method": "r²SCAN+rVV10", "program": "dft", "energy_above_hull_meV_per_atom": 0, "magnetic_order": "none"}, "notes_on_the_results": {"notes": ["The face has states of its own at the Fermi level. Moments or a larger reconstruction could open a gap and lower the energy.", "HSE06 was run on a mesh that is coarse for a slab with no gap, so its band edges are less sure.", "Another cut of this face, which the learned potential puts about as low or lower, wasn't calculated to the end or failed a check.", "The remaining notes are on the crystal's structure and ground state.", "At its size, the gap in r²SCAN+rVV10 is typically 20 to 40% too narrow, by our tests, and can be under half the real one."]}, "run_times": {"this_property": ["The learned potential PET-OMat, first guess at the structure, which DFT may not use (18 atoms): 13 s on 4 vCPUs (AMD EPYC).", "The learned potential PET-OMat, screening and relaxations of candidate slabs, 3 runs (at most 128 atoms): from 2.1 min (1 face) to 11 min (15 faces) on 16 vCPUs (AMD EPYC), summing to 16 min.", "r²SCAN+rVV10 relaxation in a fixed cell, 14 runs (cell with vacuum): from 24 s (36 atoms, 9 k-points, 5 steps) to 4.1 min (108 atoms, 9 k-points, 9 steps) on 16 vCPUs (AMD EPYC), summing to 22 min.", "r²SCAN+rVV10 single point, 21 runs: from 8 s (18 atoms, 90 k-points) to 4.3 min (108 atoms, 25 k-points, cell with vacuum) on 16 vCPUs (AMD EPYC), summing to 28 min.", "r²SCAN+rVV10 single point with band energies, 3 runs: from 11 s (18 atoms, 40 k-points, bands at 1 k-point) to 4.7 min (108 atoms, 25 k-points, bands at 14 k-points, cell with vacuum) on 16 vCPUs (AMD EPYC), summing to 6.3 min.", "HSE06 single point with band energies (18 atoms, 40 k-points, bands at 2 k-points): 22 s on 32 vCPUs (AMD EPYC).", "HSE06 single point, 2 runs (36 atoms, 8 k-points, cell with vacuum): 16 to 55 min each on 16 vCPUs (AMD EPYC).", "HSE06 single point (72 atoms, 4 k-points, cell with vacuum): 2.7 h on 32 vCPUs (AMD EPYC).", "Together these used 124 vCPU-hours.", "These runs were for 5 cuts of its faces together."]}}